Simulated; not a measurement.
{"formula": "Sr3O2F", "space_group": "Cmcm", "property": "band gap", "method": {"name": "HSE06, without phonons or spin–orbit coupling", "program": "dft", "known_error": "In our tests HSE06 closed several narrow gaps, of up to 0.3 eV, and an optical one of 0.75 eV. A zero can also be false where the real crystal has a lower symmetry."}, "notes": ["The calculation keeps the crystal's symmetry, so it could miss a gap that needs orbitals or charges to order, or atoms to pair."], "caution": "The crystal's structure or ground state is in some doubt; see the notes after the results.", "structure": {"cell": {"a": 13.812, "b": 7.846, "c": 5.056}, "sites": [["Sr", "4c", 0, 0.223, 0.25], ["Sr", "8g", 0.1843, 0.8428, 0.25], ["O", "8g", 0.1731, 0.1546, 0.25], ["F", "4c", 0, 0.8822, 0.25]], "relaxed_in": "r²SCAN", "starting_structure": "a calculated one from the Alexandria database"}, "values": {"band_gap_eV": 0.0}, "ground_state": {"method": "r²SCAN", "program": "dft", "energy_above_hull_meV_per_atom": 100, "band_gap_eV": 0.0, "magnetic_order": "none"}, "notes_on_the_results": {"notes": ["The valence and conduction bands overlap, by at least 0.48 eV.", "The remaining notes are on the crystal's structure and ground state.", "The ground state's bands, in r²SCAN, touch or overlap only slightly, and that functional can close a real gap."]}, "run_times": {"this_property": ["HSE06 single point with band energies (12 atoms, 60 k-points, bands at 6 k-points): 24 s on 16 vCPUs (Intel Xeon)."]}}